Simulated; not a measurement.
{"formula": "C18H20", "space_group": "P2_1/c", "property": "spin–orbit splittings at the band edges", "method": {"name": "r²SCAN with spin–orbit coupling", "program": "dft", "known_error": "In our tests on 11 semiconductors with no atom heavier than tellurium, r²SCAN's split-off energies were typically 5% under the measured ones (in Carrier and Wei, arXiv:cond-mat/0403409), while its gaps are usually too narrow, and its spin splittings have had only one test against measurement (Sakano et al., arXiv:1205.3005)."}, "notes": ["The bands, and so the gap, were made self-consistent with spin–orbit coupling, with no atom moved.", "The crystal has an inversion, which with time reversal keeps every level twofold, so no band's spins are split.", "Coordinates of k are in the reciprocal axes of the conventional cell.", "The remaining notes are on the crystal's structure and ground state.", "In a crystal of molecules, the gap in r²SCAN+rVV10 was typically 35 to 45% narrower than by G₀W₀ in our tests."], "values": {"r²SCAN_gap_without_the_coupling_eV": 4.52, "r²SCAN_gap_with_the_coupling_eV": 4.52, "valence_top_at": "near k = (0.03, 0.03, −0.39)", "conduction_bottom_at": "zone-boundary point k = (0, 0.5, 0.5)", "valence_spin_splitting_meV": 0, "valence_spin_splitting_coefficient_α_eV_Å": 0, "conduction_spin_splitting_meV": 0, "conduction_spin_splitting_coefficient_α_eV_Å": 0}, "structure": {"cell": {"a": 5.35, "b": 17.623, "c": 7.34, "beta": 115.55}, "sites": [["C", "4e", 0.0457, 0.021, 0.3226], ["C", "4e", 0.0337, 0.5627, 0.8761], ["C", "4e", 0.0342, 0.7093, 0.4953], ["C", "4e", 0.062, 0.1127, 0.808], ["C", "4e", 0.1214, 0.6624, 0.6639], ["C", "4e", 0.147, 0.0712, 0.5098], ["C", "4e", 0.2396, 0.2074, 0.1495], ["C", "4e", 0.3361, 0.1109, 0.9553], ["C", "4e", 0.4246, 0.1579, 0.1238], ["H", "4e", 0.1525, 0.1307, 0.4686], ["H", "4e", 0.1793, 0.0277, 0.245], ["H", "4e", 0.1621, 0.5389, 0.2849], ["H", "4e", 0.18, 0.7475, 0.4765], ["H", "4e", 0.2455, 0.5801, 0.9787], ["H", "4e", 0.3069, 0.2444, 0.2803], ["H", "4e", 0.3355, 0.6649, 0.7766], ["H", "4e", 0.3607, 0.0552, 0.6108], ["H", "4e", 0.3601, 0.6566, 0.2662], ["H", "4e", 0.4838, 0.0732, 0.9366]], "relaxed_in": "r²SCAN+rVV10", "starting_structure": "a measured one from the Crystallography Open Database"}, "ground_state": {"method": "r²SCAN+rVV10", "program": "dft", "energy_above_hull_meV_per_atom": 102, "magnetic_order": "none"}, "notes_on_the_results": {"notes": ["Without the coupling, neither edge is a threefold level that lies clear of the other bands, so no split-off energy is given.", "The remaining notes are on the crystal's structure and ground state.", "Its volume ends 8% smaller than in the measured structure from which it began. The calculation leaves out thermal and zero-point expansion."]}, "run_times": {"this_property": ["r²SCAN single point, 2 runs (76 atoms): 10 s (18 k-points) and 19 s (80 k-points) on 16 vCPUs (AMD EPYC).", "r²SCAN single point with band energies, 3 runs (76 atoms, 18 k-points): from 13 s (bands at 47 k-points) to 20 s (bands at 48 k-points) on 16 vCPUs (AMD EPYC), summing to 50 s.", "r²SCAN+SOC single point with band energies (76 atoms, 18 k-points, with a search for the band edges over many further k-points): 20 s on 16 vCPUs (AMD EPYC).", "Together these used 26 vCPU-minutes."]}}